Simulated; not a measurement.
{"formula": "LuCo3P2", "space_group": "Pmmn", "property": "orbital make-up of the electronic states", "method": {"name": "r²SCAN, with Löwdin's projections of the states", "program": "our DFT code", "known_error": "In our tests on 61 crystals, our DFT code and VASP agreed within 0.05 eV on a centre and 1 point on a share nine times in ten, but another choice of orbitals often changes a share by 10 to 60% of itself, and typically moves a centre by 0.1 eV, or by 0.3 for an early metal's d and 0.7 for a metal's p."}, "notes": ["Our DFT code projects the states on free atoms' orbitals, made orthogonal by Löwdin's method, and our own script averages over energy, so counts and shares are approximate.", "A shell's centre is the mean energy of the middle 80% of its filled states, over all its element's atoms, and its marks are the means around their 10% and 90% points. Its count includes its share of the bonds, so a formally empty shell has one too.", "Energies are from the Fermi level, and states are counted down to −12 eV, or −17 for Lu 5d and P 3p. A shell may have gaps between its marks, so its centre is a mean and needn't be a level. Weight in a distant band can pull a mark far out, and the centre too.", "Densities of states are of both spins, and are converged to about 5%, except beside narrow peaks and in dips. Those at the Fermi level are averaged over about 0.1 eV, so beside a steep edge they take in its tail.", "The rest of the states lies in shells that aren't named, such as most elements' outer s, or in no orbital, as between the atoms. Most metals' empty p shells aren't projected on, so their neighbours' counts and shares take in part of that weight.", "The d shell of Lu is wide enough to take in part of the neighbours' states, so its weight in the filled states and at the Fermi level can be too high.", "r²SCAN puts Lu's filled 4f levels too high, so their centre is too shallow.", "These states are calculated without spin–orbit coupling, which would split Lu 4f.", "The remaining notes are on the crystal's structure and ground state.", "r²SCAN puts the magnetic metals Cr, Fe and Co too low in energy beside many of their compounds, so one that has been made can seem unstable, most of all where that element is among its competing phases.", "r²SCAN can give a metal moments that are too large, or that the real one lacks, and can choose the wrong order."], "caution": "The crystal's structure or ground state is in some doubt; see the notes after the results.", "values": {"filled_shells": {"Lu 5d": {"electrons_per_atom": 2.5, "centre_eV": null, "lower_mark_eV": null, "upper_mark_eV": -0.6}, "Lu 4f": {"electrons_per_atom": 14.0, "centre_eV": -4.61, "lower_mark_eV": -4.8, "upper_mark_eV": -4.5}, "Co 3d": {"electrons_per_atom": 7.9, "centre_eV": -2.22, "lower_mark_eV": -4.8, "upper_mark_eV": -0.8}, "P 3p": {"electrons_per_atom": 3.7, "centre_eV": -5.31, "lower_mark_eV": -7.2, "upper_mark_eV": -2.5}}, "states_at_the_fermi_level_per_eV_per_atom": 0.44, "mean_states_per_eV_per_atom_in_ranges_from_the_fermi_level": {"−1.5 to 0 eV": 0.97, "−0.3 to 0 eV": 0.42, "0 to 0.3 eV": 0.54, "0 to 1.5 eV": 0.52}, "shares_at_the_fermi_level_percent": {"Co 3d": 62, "Lu 5d": 18, "P 3p": 13, "the rest": 7}, "states_at_the_fermi_level_per_eV_per_atom_of_its_element": {"Lu 5d": 0.47, "Lu 4f": 0.005, "Co 3d": 0.54, "P 3p": 0.17}}, "structure": {"origin_choice": 2, "cell": {"a": 3.636, "b": 10.357, "c": 11.988}, "sites": [["Lu", "2a", 0.25, 0.25, 0.0225], ["Lu", "4e", 0.25, 0.0685, 0.2939], ["Co", "2a", 0.25, 0.25, 0.4876], ["Co", "2b", 0.25, 0.75, 0.3429], ["Co", "2b", 0.25, 0.75, 0.7968], ["Co", "4e", 0.25, 0.1288, 0.791], ["Co", "4e", 0.25, 0.547, 0.0686], ["Co", "4e", 0.25, 0.5832, 0.5052], ["P", "2b", 0.25, 0.75, 0.1538], ["P", "2b", 0.25, 0.75, 0.6189], ["P", "4e", 0.25, 0.0951, 0.6083], ["P", "4e", 0.25, 0.5626, 0.8836]], "relaxed_in": "r²SCAN", "starting_structure": "a calculated one from the Materials Project"}, "ground_state": {"method": "r²SCAN", "program": "our DFT code", "energy_above_hull_meV_per_atom": 2, "magnetic_order": "ferromagnetic", "kind_of_order_is_decided_in_this_method": false}, "notes_on_the_results": {"notes": ["Part of Lu 5d lies far down, among the s bands, which pull its lower mark down to −10.7 eV, and can pull its centre too, which comes out at −3.82 eV, so neither is given as a value.", "Within 1.5 eV of the Fermi level the density of states, per eV and atom and averaged over about 0.1 eV, is highest (1.82) at the lower end of that range. Within 1.5 eV of the Fermi level it is lowest (0.36) at +1.30 eV.", "The remaining notes are on the crystal's structure and ground state.", "The magnetic order is undecided, since the lowest states are too close to rank with confidence."]}, "run_times": {"this_property": ["Our DFT code, r²SCAN single point with density of states (36 atoms, 120 k-points, 756-point k-mesh for the density of states, spin-polarised): 12 min on 16 vCPUs (AMD EPYC)."]}}